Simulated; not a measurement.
{"material": "amorphous SiO₂/largely crystalline HfO₂ with an oxide layer of Tm, at 3.6×10¹⁴ cations/cm²", "family": "thinner and thicker dipole layers between amorphous silica and largely crystalline hafnia", "design": {"dopant": "Tm", "codopant": null, "share": 50, "cations": 4}, "added_cations_1e14_per_cm2": {"Tm": 3.63}, "method": "Learned potentials made this structure. NEP89 quenched the two films, and PET-MAD relaxed them, and then, with every mass set to 25 u, melted the middle of the stack at 5000 K, held it at 3200 K for 4.5 ps, cooled it to 1400 K in 9 ps and then to 100 K, and relaxed it. r²SCAN in our DFT code at 500 eV (PAW, Γ point, dipole correction) then relaxed it for up to 12 steps, towards 0.12 eV/Å. Atoms tagged 0 stayed where the potentials put them, and those tagged 2 moved as one body. The undoped stacks' and crystalline oxides' values were calculated beforehand in our DFT code, with the same PAW files. A threshold shift is the vacuum step of a blank, which is the same stack with a layer of HfO₂, less this stack's. The learned potential is poor for open 4f shells, so it melted Lu in place of Tm, and only the DFT relaxation tells the two apart. There Tm is trivalent, with its 4f electrons held in the core, so their levels are left out of the gap. The blank's layer has as many cations as this one. What HSE06 adds to the blank is taken from a blank with eight. No cell was tested for whether bonds still join the silica to the hafnia.", "check_against_measurements": "At this dose the method failed its check. With La, Al and Y, mean shifts from the blank were 0.165 V off, where predicting no shift gives 0.166, though the three came out in the measured order. From the stack with no layer, which wasn't the check's zero, they were 0.05 V off. The measured values were interpolated or scaled from other doses, and the other elements and quantities are unchecked at this one. No measured shift was compared for Tm.", "limits": "There is no silicon channel, gate metal or fixed charge, and the layer was put at the interface by hand. The potentials have no explicit long-range electrostatics. PET-MAD's energies favour large dipoles more than r²SCAN's do, so it probably exaggerates differences between layers. The slab's free faces can set its gap. The melt's height is fixed by an assumed volume for each oxide, which the added thickness mostly repeats.", "note": "This is one small glass. Its step scatters from glass to glass by 0.6 to 1.2 V, depending on the layer, so only the mean of many is a prediction. A state's shares are as our DFT code divides it among the atoms, and another division would give other shares.", "caution": "Some of these results are doubtful; see the notes after them.", "zero_of_the_shifts": "The blank only adds HfO₂ to HfO₂, which should shift nothing, yet its vacuum step lies 0.21 ± 0.05 V from that of the stack with no layer, for an unknown cause. So the zero of these shifts is unsure by about that much, and those from the blank were mostly more negative than the measured ones. This layer's mean shift is negative from the blank and positive from the stack with no layer, so the calculation doesn't show which way it moves a threshold.", "threshold_shift_of_all_cells_V": {"mean": -0.012, "standard_error": 0.068, "cells": 128, "mean_from_the_stack_with_no_layer": 0.201}, "r2SCAN": {"vacuum_step_hafnia_less_silica_eV": -1.596, "slab_gap_eV": 4.121, "highest_filled_state_shares": {"Si": 0.02, "O": 0.95, "Hf": 0.01, "Tm": 0.02}, "lowest_empty_state_shares": {"Si": 0.0, "O": 0.39, "Hf": 0.61, "Tm": 0.0}, "threshold_shift_V": 0.038, "largest_force_left_eV_per_angstrom": 0.108, "dopants": {"Tm": {"effective_coordination_number": 4.83, "oxygen_bond_angstrom": 2.202, "share_of_its_oxygens_on_Si": 0.72, "share_of_its_oxygens_on_Hf": 0.39}}, "Si_O_Si_bridges": 44, "oxygens_on_one_Si": 9, "O_O_bonds": 0}, "structure_from_the_learned_potentials": {"cell_angstrom": [10.5, 10.5, 28.0], "elements": "Si O Si O Si O Si Si O O O Si O Si O O O Si O O O O Si O Si O O O O Si O O O O O O Si Si Si Si Si O O O O O Si O O O O O O O O O Si O O O Si Si O O O Si O Si O O Si Si O O Hf Hf O O Hf O Hf O O O O Hf Hf O Hf O Hf O O Hf O O O O O Hf O Hf O O O O Hf O O O O Hf O O Hf O O Hf Hf O O Hf O Hf Hf O Hf O O O Hf O O O Hf O O O O O O Hf Hf O O Tm O O Tm O O O Tm Tm", "tags": "0101000011111101111111011001100100101110100001111000001000010100110100101212211221211221122211122111212111112212111122111222121212212212221212221111111111", "positions_angstrom": [[3.743, 9.258, 7.32], [5.727, 3.293, 10.73], [0.996, 9.025, 6.478], [9.472, 4.217, 12.129], [5.669, 6.847, 7.486], [3.729, 0.395, 7.533], [1.188, 6.043, 6.159], [9.689, 3.949, 5.928], [1.264, 8.933, 13.392], [4.043, 5.586, 11.459], [8.341, 7.184, 13.518], [8.689, 1.493, 9.334], [1.814, 8.108, 10.812], [0.137, 5.155, 11.583], [6.398, 7.084, 8.911], [7.412, 3.018, 12.366], [3.069, 3.457, 10.539], [4.77, 6.56, 12.554], [0.326, 4.79, 10.013], [8.853, 0.481, 10.558], [3.577, 3.56, 13.233], [10.438, 2.873, 13.907], [3.985, 4.706, 6.28], [6.823, 10.462, 12.367], [8.921, 3.122, 13.259], [5.349, 4.508, 5.355], [6.988, 3.467, 7.188], [8.434, 2.999, 9.924], [3.341, 7.302, 13.116], [10.188, 5.199, 8.593], [9.614, 4.097, 7.555], [4.119, 1.21, 10.888], [8.946, 6.193, 8.878], [3.477, 3.138, 6.519], [4.543, 6.592, 17.306], [4.702, 2.614, 8.6], [3.092, 4.368, 11.876], [9.027, 7.715, 12.205], [4.409, 2.623, 10.158], [4.295, 1.884, 7.216], [7.293, 3.676, 10.877], [2.595, 9.152, 6.171], [4.532, 5.652, 7.531], [8.241, 4.316, 5.222], [0.747, 9.041, 8.089], [1.549, 4.718, 12.32], [2.359, 8.38, 12.381], [8.156, 7.753, 10.821], [10.3, 6.712, 11.864], [8.18, 1.117, 6.184], [0.695, 7.567, 5.812], [9.844, 1.242, 8.193], [0.072, 10.287, 5.99], [0.232, 5.026, 5.341], [1.872, 0.03, 10.137], [2.716, 5.594, 5.755], [6.854, 4.629, 6.037], [5.634, 1.477, 6.404], [7.288, 1.22, 8.595], [9.007, 1.298, 13.061], [9.772, 1.103, 6.542], [8.35, 0.15, 12.066], [5.046, 8.304, 6.983], [3.22, 8.6, 8.713], [7.302, 5.271, 10.67], [7.671, 6.596, 9.804], [6.85, 6.189, 6.547], [1.82, 9.037, 9.432], [0.929, 5.877, 7.77], [10.278, 2.436, 5.744], [2.762, 0.521, 11.436], [7.044, 1.832, 7.099], [6.601, 10.399, 17.605], [3.032, 3.073, 20.765], [5.261, 1.318, 16.943], [1.784, 6.565, 22.351], [5.887, 4.82, 22.775], [8.097, 3.936, 14.431], [2.968, 9.974, 18.666], [0.637, 4.816, 22.778], [1.784, 3.067, 22.351], [3.959, 3.025, 17.046], [8.282, 3.067, 20.766], [9.194, 1.344, 19.03], [9.526, 4.802, 19.086], [9.696, 8.315, 21.247], [7.034, 3.068, 22.352], [6.437, 2.718, 17.882], [2.842, 2.854, 18.702], [0.64, 8.316, 22.772], [4.446, 8.319, 21.247], [5.561, 10.069, 20.962], [3.884, 4.724, 19.108], [5.338, 4.612, 17.561], [9.324, 9.357, 12.47], [0.639, 1.318, 22.774], [8.281, 6.57, 20.765], [9.56, 10.327, 16.907], [1.387, 5.883, 17.982], [5.473, 8.502, 17.106], [3.08, 4.821, 22.724], [8.456, 6.569, 18.582], [0.31, 6.564, 20.962], [1.29, 1.394, 15.492], [7.216, 8.009, 17.96], [4.075, 10.072, 16.946], [8.39, 9.898, 18.432], [9.46, 8.287, 19.14], [0.312, 3.068, 20.961], [3.03, 10.067, 20.764], [6.99, 5.084, 18.624], [9.697, 4.816, 21.248], [5.491, 1.553, 15.033], [8.991, 6.042, 16.682], [0.152, 1.474, 17.237], [4.192, 1.305, 19.095], [8.331, 1.321, 22.723], [1.783, 10.066, 22.349], [1.78, 3.07, 14.323], [1.113, 3.26, 17.896], [9.324, 3.054, 16.977], [9.697, 1.318, 21.248], [5.888, 1.318, 22.777], [7.032, 6.568, 22.35], [8.198, 3.227, 18.631], [3.081, 8.318, 22.722], [2.964, 6.767, 18.644], [3.08, 1.319, 22.717], [4.378, 8.427, 19.134], [8.328, 4.819, 22.72], [4.446, 4.819, 21.248], [1.412, 4.563, 15.448], [8.332, 8.318, 22.724], [8.28, 10.069, 20.766], [0.162, 4.81, 16.961], [5.56, 3.068, 20.963], [3.031, 6.568, 20.765], [5.889, 8.32, 22.774], [5.972, 4.621, 15.766], [0.308, 10.067, 20.962], [5.658, 5.604, 13.498], [4.448, 1.318, 21.246], [7.034, 10.068, 22.352], [5.56, 6.57, 20.96], [1.896, 8.417, 18.339], [5.427, 9.376, 13.368], [1.846, 1.274, 12.553], [3.42, 9.697, 12.2], [7.469, 5.986, 14.912], [5.893, 8.356, 15.215], [5.624, 7.81, 12.083], [1.646, 0.981, 18.513], [0.376, 0.266, 13.779], [5.845, 3.413, 14.0]]}, "structure_after_r2SCAN": {"cell_angstrom": [10.5, 10.5, 28.0], "elements": "Si O Si O Si O Si Si O O O Si O Si O O O Si O O O O Si O Si O O O O Si O O O O O O Si Si Si Si Si O O O O O Si O O O O O O O O O Si O O O Si Si O O O Si O Si O O Si Si O O Hf Hf O O Hf O Hf O O O O Hf Hf O Hf O Hf O O Hf O O O O O Hf O Hf O O O O Hf O O O O Hf O O Hf O O Hf Hf O O Hf O Hf Hf O Hf O O O Hf O O O Hf O O O O O O Hf Hf O O Tm O O Tm O O O Tm Tm", "tags": "0101000011111101111111011001100100101110100001111000001000010100110100101212211221211221122211122111212111112212111122111222121212212212221212221111111111", "positions_angstrom": [[3.743, 9.258, 7.32], [5.695, 3.284, 10.757], [0.996, 9.025, 6.478], [9.464, 4.201, 12.109], [5.669, 6.847, 7.486], [3.729, 0.395, 7.533], [1.188, 6.043, 6.159], [9.689, 3.949, 5.928], [1.275, 8.856, 13.365], [3.99, 5.563, 11.346], [8.352, 7.187, 13.473], [8.692, 1.514, 9.319], [1.803, 8.071, 10.784], [0.131, 5.128, 11.564], [6.398, 7.084, 8.911], [7.451, 2.936, 12.277], [3.027, 3.403, 10.488], [4.767, 6.509, 12.431], [0.33, 4.766, 9.998], [8.895, 0.53, 10.556], [3.585, 3.508, 13.131], [10.45, 2.788, 13.821], [3.985, 4.706, 6.28], [6.826, 10.373, 12.245], [8.926, 3.072, 13.218], [5.349, 4.508, 5.355], [6.988, 3.467, 7.188], [8.421, 3.033, 9.855], [3.363, 7.244, 13.061], [10.188, 5.199, 8.593], [9.614, 4.097, 7.555], [4.118, 1.178, 10.878], [8.946, 6.193, 8.878], [3.477, 3.138, 6.519], [4.536, 6.449, 17.149], [4.702, 2.614, 8.6], [3.066, 4.341, 11.802], [9.048, 7.7, 12.163], [4.392, 2.596, 10.153], [4.295, 1.884, 7.216], [7.278, 3.667, 10.831], [2.595, 9.152, 6.171], [4.532, 5.652, 7.531], [8.241, 4.316, 5.222], [0.747, 9.041, 8.089], [1.542, 4.682, 12.291], [2.366, 8.323, 12.346], [8.166, 7.749, 10.795], [10.311, 6.69, 11.837], [8.18, 1.117, 6.184], [0.695, 7.567, 5.812], [9.844, 1.242, 8.193], [0.072, 10.287, 5.99], [0.232, 5.026, 5.341], [1.868, 0.004, 10.127], [2.716, 5.594, 5.755], [6.854, 4.629, 6.037], [5.634, 1.477, 6.404], [7.288, 1.22, 8.595], [8.954, 1.227, 13.099], [9.772, 1.103, 6.542], [8.358, 0.125, 12.03], [5.046, 8.304, 6.983], [3.22, 8.6, 8.713], [7.278, 5.263, 10.651], [7.665, 6.588, 9.794], [6.85, 6.189, 6.547], [1.814, 9.015, 9.421], [0.929, 5.877, 7.77], [10.278, 2.436, 5.744], [2.762, 0.475, 11.419], [7.044, 1.832, 7.099], [6.597, 10.249, 17.412], [3.007, 2.924, 20.578], [5.257, 1.17, 16.755], [1.758, 6.416, 22.165], [5.862, 4.671, 22.589], [8.074, 3.888, 14.357], [2.963, 9.835, 18.475], [0.612, 4.667, 22.591], [1.759, 2.918, 22.165], [3.938, 2.867, 16.856], [8.256, 2.918, 20.579], [9.185, 1.195, 18.848], [9.512, 4.658, 18.914], [9.67, 8.166, 21.061], [7.008, 2.919, 22.165], [6.422, 2.577, 17.689], [2.833, 2.703, 18.52], [0.614, 8.167, 22.585], [4.421, 8.171, 21.06], [5.536, 9.92, 20.775], [3.873, 4.567, 18.932], [5.317, 4.46, 17.388], [9.355, 9.339, 12.415], [0.614, 1.169, 22.588], [8.256, 6.422, 20.578], [9.564, 10.201, 16.698], [1.362, 5.745, 17.845], [5.466, 8.354, 16.965], [3.055, 4.672, 22.537], [8.462, 6.433, 18.404], [0.284, 6.415, 20.775], [1.316, 1.306, 15.417], [7.229, 7.87, 17.767], [4.075, 9.922, 16.746], [8.397, 9.752, 18.221], [9.457, 8.155, 18.954], [0.286, 2.919, 20.775], [3.005, 9.918, 20.577], [6.992, 4.944, 18.413], [9.671, 4.667, 21.062], [5.464, 1.388, 14.835], [9.01, 5.931, 16.52], [0.136, 1.36, 17.119], [4.2, 1.153, 18.901], [8.306, 1.172, 22.536], [1.757, 9.917, 22.162], [1.804, 2.958, 14.21], [1.091, 3.134, 17.764], [9.313, 2.925, 16.814], [9.671, 1.169, 21.061], [5.863, 1.169, 22.59], [7.007, 6.42, 22.164], [8.174, 3.099, 18.45], [3.056, 8.169, 22.535], [2.947, 6.622, 18.457], [3.055, 1.171, 22.53], [4.376, 8.295, 18.953], [8.302, 4.67, 22.533], [4.421, 4.67, 21.062], [1.45, 4.462, 15.321], [8.306, 8.169, 22.537], [8.255, 9.92, 20.58], [0.158, 4.68, 16.788], [5.535, 2.919, 20.776], [3.006, 6.419, 20.578], [5.864, 8.172, 22.588], [5.91, 4.512, 15.593], [0.282, 9.918, 20.775], [5.68, 5.523, 13.319], [4.423, 1.169, 21.059], [7.009, 9.919, 22.166], [5.535, 6.421, 20.774], [1.902, 8.281, 18.145], [5.443, 9.312, 13.306], [1.852, 1.21, 12.55], [3.418, 9.642, 12.161], [7.381, 5.983, 14.807], [5.938, 8.108, 15.09], [5.599, 7.772, 11.962], [1.644, 0.846, 18.367], [0.34, 0.166, 13.776], [5.832, 3.324, 13.832]]}, "notes_on_the_results": {"known_limit": "Where our DFT code holds a lanthanide's 4f shell in the core, it uses pslibrary's PAW files with an added f projector. That projector was set by agreement with VASP, so a repeat in VASP isn't wholly independent. "}, "run_times": ["melt and quench of 2 cells with the learned potential PET-MAD, 64 runs (154 atoms): 1,906 to 5,126 s each on 4 vCPUs (AMD EPYC, Intel Xeon).", "r²SCAN relaxation in our DFT code, 128 runs (154 atoms): 114 to 823 s each on 16 vCPUs (AMD EPYC, Intel Xeon).", "HSE06 single point in our DFT code, 4 runs (154 atoms): 477 to 564 s each on 16 vCPUs (AMD EPYC)."]}